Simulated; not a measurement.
{"title": "ClF₃ breaking its Cl–F bond, on bare InAs(110)", "sort": "an etchant's dissociation", "process": "chemical etching, by neutral molecules or atoms in a vacuum, with no ions, light or solvent", "equation": "the surface + ClF₃(g) → ClF₂ (on 1 As and 1 In) + F (on 1 In)", "notation": "A star marks an atom that is bound to the rest of the solid, a dot a dangling bond, and (g) one molecule or atom in the gas.", "surface": "bare InAs(110).", "molecules": ["ClF₃, chlorine trifluoride"], "series": [{"series": "A molecule breaks one of its bonds on a bare surface (the surface: bare InAs(110))", "what_changes": "the etchant", "here": "ClF₃"}, {"series": "A molecule breaks one of its bonds on a bare surface (the etchant: ClF₃)", "what_changes": "the surface and its site", "here": "bare InAs(110)"}], "method": {"slab": "The slab was cut from the bulk crystal, with 5 atomic layers and a bare, relaxed back. The lowest 2 are held. For this record DFT relaxed all but the 24 held atoms of the slab's 60 (In₃₀As₃₀), in a periodic cell of 12.90 by 12.16 Å at 90° (1.57 nm²) that is 25 Å high. The cell's sides and the held atoms' places were set beforehand, with our DFT code, another plane-wave PAW code.", "dft": "Plane-wave PAW DFT in VASP 6.6.1, with a cutoff of 500 eV, a 2×2 mesh of k-points shifted from Γ by 0.5 and 0.5 of a step, Gaussian smearing of 0.01 eV and a dipole correction. Each gas is one molecule in a box, at the same cutoff. The PAW datasets are VASP's As_GW, As_d, Cl_h, F_GW_new and In_d, whose projectors are applied in real space on slabs. Of an element's two, the one with the d shell as valence is for its atoms in the bonds that the search named, those that leave, those bound to N, O or F before the step, and a gas's. Structures were converged on r²SCAN+rVV10's own forces, to 0.03 eV/Å unless a doubt says otherwise, by our optimiser, in which a learned potential only chooses the next point. Each energy is then a single point from a fresh start, with its total moment held at a whole number. Where a closed shell on a slab had orbitals that polarise easily, or a narrow gap, a start with opposed moments was tried too, and a triplet if that won, if the gap was narrow or, in r²SCAN+rVV10, if one atom had filled and empty levels close together. A molecule with a small gap was tried at other total moments. Other methods began from r²SCAN+rVV10's moments, and on a slab kept an open shell's total. The lowest state is given, and that search can miss a lower one. The values in HSE06-D3(BJ), rev-vdW-DF2 and RPBE are such single points on r²SCAN+rVV10's structures, and not those methods' own minima or saddles. RPBE has no dispersion term, so can put a state that dispersion binds, as it does a large adsorbed molecule, far too high. Short launches in RPBE start each run, seed its spins, and print the charges of r²SCAN+rVV10's orbitals, which they then hold still. Their energies and forces, of which VASP can warn, aren't used. HSE06's exact exchange is on VASP's coarser grid (PRECFOCK = Fast), which by an estimate puts about 1% of such cases off by 0.02 to 0.05 eV, or over 10% of a small value.", "search": "Paths were searched with the potential PET-MAD (PET-MAD-S 1.6, learned from r²SCAN without spin), with D3(BJ) added. From 6 choices of reacting atoms it relaxed 80 poses with the bonds half made, tried to climb from 16 of them to saddles, and drove the bonds from 10 other starts, and found 10 paths, repeats included. The choices were of these sorts: with only F drawn to In; with F drawn to In and Cl to As; with F drawn to In and Cl to In. One of the lowest paths was then tried in DFT. A lower path, or another reaction altogether, may exist. Any barrier between the gas and the path's start wasn't searched for in DFT. Beside those counts, a second search from 37 new starts, with another learned potential, offered DFT no further path. The lowest product was sought from poses of the whole gas, and then by 199 relaxations in another learned potential, with the fragments set down at random sites or as in like cases' products. DFT relaxed 4 of the forms that those searches gave. The times that are listed leave out those searches' runs on the potentials.", "zero_point_terms": "They are harmonic, from the vibrations of 8 atoms at and around the reacting bonds, with all the others held. DFT's are from central differences of 0.03 Å, which soften the turning of an X–H, so that a free H₂'s or HF's reads up to about 200i cm⁻¹. "}, "known_errors": ["This sort of step hasn't been checked against measurements. Where 17 saddles from the same search were set against experiments, mostly for small molecules on silicon and metals, r²SCAN+rVV10's energy from the gas was off by 0.38 eV on average (70% of their mean size), and too low in 16. These checks, and any counts of repeated searches, are from calculations in our DFT code, another code. The quickest 26 of 28 steps that were searched afresh in both codes had the same sort of outcome, though in one a search found only a part of the path. Their r²SCAN+rVV10 barriers and other energies differed by a mean 0.018 eV (under 2%), and by at most 0.05 eV but for two reaction energies (0.13 and 0.28 eV), whose searches probably found different products. The other 2 weren't compared.", "In a random 44 steps with a whole barrier, a harder search from another seed moved that by a mean 0.04 eV (3%), and lowered no highest saddle by over 0.05 eV, but in two it found only a barrier 0.3 or 0.5 eV (5 or 48%) higher. Of eight with a partial or stray path, it lowered one by 1.05 eV (75% of those barriers' mean). Of 11 with no barrier, it gave a saddle in one. ", "Energies are electronic ones, extrapolated to no smearing, with no zero-point, thermal or entropy terms and no spin–orbit coupling. They hold for this slab and coverage, and the slab's size wasn't varied for this case."], "reacting_bonds": {"mechanism_searched": "One Cl–F bond parts. The halves were drawn towards open atoms of the surface, but are free to end anywhere, or to part further.", "site_and_mechanism": "with only F drawn to In", "bonds_to_break": ["F63–Cl61"], "pairs_that_the_search_drew_together": ["In49–F63"]}, "outcome": "No barrier was found along this path. DFT followed it downhill to the reacted state. It starts 0.17 eV below the reactants apart, with the gas's nearest atom 3.5 Å from one of the surface's. The lowest product found with no other bond of the gas parted is ClF₂ (on 2 In) + F (on 1 As).", "values": [{"quantity": "barrier from the path's start to its end", "definition": "No saddle was found, in r²SCAN+rVV10. The other methods didn't test that.", "eV": {"r²SCAN+rVV10": 0.0}}, {"quantity": "reaction energy", "definition": "The energy of the path's end less that of the reactants apart. It's negative where the step releases energy. The product is the minimum in which this path ends, and may not be the lowest.", "eV": {"r²SCAN+rVV10": -3.78, "HSE06-D3(BJ)": -3.59, "rev-vdW-DF2": -3.7, "RPBE": -3.0}, "agreement": "The slab's 3 methods with dispersion agree on the sign, and span 0.19 eV, or 5% of r²SCAN+rVV10's value. RPBE, without dispersion, has the same sign as r²SCAN+rVV10.", "zero_point_term_to_add_eV": {"r²SCAN+rVV10": -0.02}}, {"quantity": "reaction energy to the lowest product found", "definition": "The energy of the same bond's splitting, to the lowest product of a separate search over sites and conformers, which a learned potential proposed and DFT relaxed. No path to that product was calculated. This case's series take this value. In it Cl61 is bonded to F62 and F64; F63 is bonded to As55.", "eV": {"r²SCAN+rVV10": -5.08, "HSE06-D3(BJ)": -5.03, "rev-vdW-DF2": -4.8, "RPBE": -4.13}, "agreement": "The slab's 3 methods with dispersion agree on the sign, and span 0.28 eV, or 6% of r²SCAN+rVV10's value. RPBE, without dispersion, has the same sign as r²SCAN+rVV10."}], "states": {"about": "All of these are r²SCAN+rVV10's, unless a key names another method. An atom's number is its place in the cell, and a bonded neighbour is any atom within about 1.3 times the sum of the covalent radii, which at a saddle can be a mere contact. Energies count from the surface before the step, with any arriving gas far away. A slab's gap and edges are those of the whole thin slab at its k-points, surface states and underside included, so they aren't the material's own. Those points omit Γ, so they can overstate even the slab's gap, and serve only to compare states. Where a molecule has no bound empty level, its LUMO is a state of its box. The dipole is the whole cell's, and is positive where its positive end is on top. Bader's charges are from VASP's smooth valence density, in basins that critic2 found, and in tests lay up to 0.23 e from those of our DFT code (about 6% of Si's, and 10% of H's). ", "in_order": [{"state": "the surface before the step", "is": "a minimum", "bonded_neighbours_Å": {"In49": "As43 2.60, As55 2.61, As59 2.61"}, "bader_charges_e": {"In49": 0.72}, "gap_eV": {"r²SCAN+rVV10": 1.68, "HSE06-D3(BJ)": 1.99}, "band_edges_from_the_vacuum_eV": {"r²SCAN+rVV10": {"highest_filled": -5.4, "lowest_empty": -3.72}, "HSE06-D3(BJ)": {"highest_filled": -5.54, "lowest_empty": -3.55}}, "dipole_e_Å": 0.0}, {"state": "the arriving gas", "is": "a molecule of ClF₃", "lengths_Å": {"F63–Cl61": 1.61}, "bonded_neighbours_Å": {"Cl61": "F63 1.61, F62 1.72, F64 1.72", "F63": "Cl61 1.61"}, "bader_charges_e": {"Cl61": 1.3, "F63": -0.36}, "homo_lumo_gap_eV": {"r²SCAN+rVV10": 3.45, "HSE06-D3(BJ)": 5.15}}, {"state": "the path's start", "is": "no minimum, but the point from which DFT's free relaxation began, as the potential's search placed it", "energy_eV": -0.17, "lengths_Å": {"F63–Cl61": 1.63, "In49–F63": 3.51}}, {"state": "the path's end", "is": "a minimum", "energy_eV": -3.78, "lengths_Å": {"F63–Cl61": 3.03, "In49–F63": 2.01}, "bonded_neighbours_Å": {"In49": "F63 2.01, As59 2.65, As55 2.65, As43 2.67", "Cl61": "F64 1.73, F62 2.02, As60 2.38", "F63": "In49 2.01"}, "bader_charges_e": {"In49": 1.08, "Cl61": 0.47, "F63": -0.76, "sum over the atoms from the gas": -1.42}, "gap_eV": {"r²SCAN+rVV10": 0.93, "HSE06-D3(BJ)": 1.35}, "dipole_e_Å": -0.35, "other_bonds_since_the_reactants": "In53–F62 and As60–Cl61 formed"}]}, "structures": {"about": "Positions in Å of the reacting groups and the atoms that hold them, with the vacuum along +z. The minima and saddles are r²SCAN+rVV10's. The slab is periodic in its plane, so two bonded atoms may be printed a cell apart.", "the path's start": "As43 4.30 -1.54 12.73; In49 4.30 0.42 14.45; In53 0.00 0.42 14.42; As55 6.45 1.72 15.15; As59 2.14 1.72 15.16; As60 2.14 -4.36 15.15; Cl61 3.43 -1.54 18.61; F62 2.42 -0.25 19.14; F63 4.34 -0.41 17.86; F64 4.53 -2.71 18.00", "the path's end": "As43 4.32 -1.46 12.72; In49 4.38 0.16 14.84; In53 0.19 0.07 14.64; As55 6.49 1.72 15.18; As59 2.20 1.61 15.25; As60 2.04 -4.66 14.54; Cl61 2.11 -3.15 16.37; F62 0.69 -1.94 15.60; F63 4.54 -1.36 16.15; F64 3.30 -4.16 17.12"}, "run_times": ["search for the step's paths with the learned potential PET-MAD and D3(BJ) (64 atoms): 405 s on 16 vCPUs (AMD EPYC).", "starts for a second search with the learned potential PET-MAD and D3(BJ) (64 atoms): 194 s on 8 vCPUs (AMD EPYC).", "searches for saddles and their ends with a learned potential, and not DFT (64 atoms): 153 s on one shared H100.", "r²SCAN+rVV10 relaxation in VASP, with the learned potential PET-MAD choosing the steps, 5 runs (60 to 64 atoms): 636 to 3,639 s each on 32 vCPUs (AMD EPYC, Intel Xeon).", "r²SCAN+rVV10 single point in VASP, after a rough start in RPBE, 7 runs (60 to 64 atoms): 673 to 3,726 s each on 32 vCPUs (AMD EPYC, Intel Xeon).", "r²SCAN+rVV10 relaxation of a molecule in VASP, with the learned potential PET-MAD choosing the steps (4 atoms): 225 s on 8 vCPUs (Intel Xeon).", "r²SCAN+rVV10 single point of a molecule in VASP, after a rough start in RPBE (4 atoms): 160 s on 8 vCPUs (AMD EPYC).", "r²SCAN+rVV10 search for saddles and their ends in VASP, with the learned potential PET-MAD choosing the steps (64 atoms): 11,988 s on 32 vCPUs (AMD EPYC).", "rev-vdW-DF2 single point in VASP, after a rough start in RPBE, 3 runs (60 to 64 atoms): 743 to 889 s each on 32 vCPUs (AMD EPYC).", "RPBE single point in VASP, after a rough start in RPBE, 3 runs (60 to 64 atoms): 507 to 941 s each on 32 vCPUs (AMD EPYC, Intel Xeon).", "HSE06-D3(BJ) single point in VASP, after a rough start in RPBE, 3 runs (60 to 64 atoms): 3,096 to 7,495 s each on 32 vCPUs (AMD EPYC).", "rev-vdW-DF2 single point of a molecule in VASP, after a rough start in RPBE (4 atoms): 90 s on 8 vCPUs (AMD EPYC).", "RPBE single point of a molecule in VASP, after a rough start in RPBE (4 atoms): 54 s on 8 vCPUs (AMD EPYC).", "HSE06-D3(BJ) single point of a molecule in VASP, after a rough start in RPBE (4 atoms): 32 s on 8 vCPUs (AMD EPYC).", "r²SCAN+rVV10 force constants by finite differences in VASP, 2 runs (60 to 64 atoms): 5,836 to 11,202 s each on 32 vCPUs (AMD EPYC).", "r²SCAN+rVV10 force constants by finite differences in VASP (4 atoms): 661 s on 8 vCPUs (AMD EPYC)."]}